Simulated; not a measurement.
{"formula": "BaAg2PdF6", "space_group": "C2/m", "property": "point defect", "of": {"defect": "Ba vacancy"}, "method": {"name": "HSE06 supercell at one k-point, with the atoms held where r²SCAN left them after a search in PBEsol, and corrected for its size", "program": "VASP 6.6.1, with our DFT code for the band gap and the permittivities, and pydefect 0.10.1 for the correction"}, "notes": ["Charges from +2 to −2 were calculated, in a supercell of 60 atoms whose images lie 9.9 Å apart. There, at one mean-value k-point, away from Γ, VASP relaxed 27 defect structures with PBEsol, and then, with r²SCAN, the best at each charge that the defect held. A relaxation stops, often at its first step in the second functional, once it is predicted to gain under 4 meV more in the first or 8 meV in the second, and that gain is counted. One that runs out of steps may have up to 50 meV left. The size correction (after Kumagai and Oba) uses a static permittivity of 6.7 to 9.4 by axis.", "The remaining notes are on the crystal's structure and ground state.", "r²SCAN puts Cu's and Ag's filled d levels too high, so such a compound's gap is typically 1 to 2 eV too narrow, and can close."], "caution": "Some of these results are doubtful; see the notes after them.", "structure": {"cell": {"a": 9.145, "b": 5.772, "c": 6.689, "beta": 114.13}, "sites": [["Ag", "4i", 0.213, 0, 0.6998], ["Ba", "2a", 0, 0, 0], ["Pd", "2d", 0, 0.5, 0.5], ["F", "4e", 0.25, 0.25, 0], ["F", "8j", 0.0815, 0.2552, 0.3659]], "relaxed_in": "r²SCAN", "starting_structure": "a calculated one from the Alexandria database"}, "values": {"stable_charges": null, "transition_levels": null}, "ground_state": {"method": "r²SCAN", "program": "our DFT code", "energy_above_hull_meV_per_atom": 66, "magnetic_order": "none"}, "notes_on_the_results": {"notes": ["VASP then ran HSE06 on three of the defect's structures and on the perfect cell, with the atoms held. Those are the states that were stable in r²SCAN or might become so, and the hybrid hasn't tested any other charge. The valence-band top is the perfect cell's highest level, moved by r²SCAN's step from its k-point to the true top, and the gap of 3.3 eV is HSE06's by our DFT code.", "Its levels in HSE06 aren't settled, since not every run finished soundly.", "Counting from the valence-band top, the study from r²SCAN's energies, in the same gap, has (0/−1) at 1.27 eV; (−1/−2) at 1.81 eV.", "These further numbers aren't settled. By HSE06's own states, at 0 and −2, (0/−2) lies 1.19 eV above the valence-band top."], "on_the_method": {"known_error": "This sort of defect wasn't checked systematically, but donors' levels deeper than 0.1 eV were 0.3 eV from measured ones on average, and anion vacancies' 0.5 eV."}}, "run_times": {"this_property": ["Our DFT code, r²SCAN single point (10 atoms, 60 k-points): 12 s on 4 vCPUs (Intel Xeon).", "Our DFT code, HSE06 single point with band energies (10 atoms, 60 k-points, bands at 3 k-points): 2.1 min on 16 vCPUs (Intel Xeon).", "Our DFT code, r²SCAN single point with band energies (10 atoms, 144 k-points, bands at 4 k-points): 13 s on 4 vCPUs (Intel Xeon).", "Our DFT code, r²SCAN DFPT Γ-point phonons, permittivity and Born charges with their ground state (10 atoms, 96 k-points, further k-points of its own for the field's response): 77 s on 16 vCPUs (Intel Xeon).", "pydefect, finite-size charge corrections, 31 runs: 2 to 3 s each on 4 vCPUs, summing to 73 s.", "Its runs, timed or not, include those on the perfect crystal, and the semilocal search for the defect's structures."]}}